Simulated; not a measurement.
{"formula": "YRuIn4", "space_group": "Pmma", "property": "orbital make-up of the electronic states", "method": {"name": "r²SCAN, with Löwdin's projections of the states", "program": "our DFT code", "known_error": "In our tests on 61 crystals, our DFT code and VASP agreed within 0.05 eV on a centre and 1 point on a share nine times in ten, but another choice of orbitals often changes a share by 10 to 60% of itself, and typically moves a centre by 0.1 eV, or by 0.3 for an early metal's d and 0.7 for a metal's p."}, "notes": ["Our DFT code projects the states on free atoms' orbitals, made orthogonal by Löwdin's method, and our own script averages over energy, so counts and shares are approximate.", "A shell's centre is the mean energy of the middle 80% of its filled states, over all its element's atoms, and its marks are the means around their 10% and 90% points. Its count includes its share of the bonds, so a formally empty shell has one too.", "Energies are from the Fermi level, and states are counted down to −12 eV, or −17 for Y 4d, In 5s and In 5p. A shell may have gaps between its marks, so its centre is a mean and needn't be a level. Weight in a distant band can pull a mark far out, and the centre too.", "Densities of states are of both spins, and are converged to about 5%, except beside narrow peaks and in dips. Those at the Fermi level are averaged over about 0.1 eV, so beside a steep edge they take in its tail.", "The rest of the states lies in shells that aren't named, such as most elements' outer s, or in no orbital, as between the atoms. Most metals' empty p shells aren't projected on, so their neighbours' counts and shares take in part of that weight.", "The d shell of Y is wide enough to take in part of the neighbours' states, so its weight in the filled states and at the Fermi level can be too high.", "These states are calculated without spin–orbit coupling, which would split In 5p."], "values": {"filled_shells": {"Y 4d": {"electrons_per_atom": 2.0, "centre_eV": -2.16, "lower_mark_eV": -5.8, "upper_mark_eV": -0.4}, "Ru 4d": {"electrons_per_atom": 7.6, "centre_eV": -1.9, "lower_mark_eV": -3.7, "upper_mark_eV": -0.6}, "In 5s": {"electrons_per_atom": 1.0, "centre_eV": -5.84, "lower_mark_eV": -8.8, "upper_mark_eV": -2.4}, "In 5p": {"electrons_per_atom": 2.1, "centre_eV": -3.19, "lower_mark_eV": -7.4, "upper_mark_eV": -0.6}}, "states_at_the_fermi_level_per_eV_per_atom": 0.31, "mean_states_per_eV_per_atom_in_ranges_from_the_fermi_level": {"−1.5 to 0 eV": 0.63, "−0.3 to 0 eV": 0.42, "0 to 0.3 eV": 0.25, "0 to 1.5 eV": 0.4}, "shares_at_the_fermi_level_percent": {"In 5p": 43, "Ru 4d": 29, "Y 4d": 20, "In 5s": 5, "the rest": 3}, "states_at_the_fermi_level_per_eV_per_atom_of_its_element": {"Y 4d": 0.37, "Ru 4d": 0.53, "In 5s": 0.021, "In 5p": 0.2}}, "structure": {"cell": {"a": 8.594, "b": 4.305, "c": 7.308}, "sites": [["Y", "2e", 0.25, 0, 0.3988], ["Ru", "2e", 0.25, 0, 0.7975], ["In", "2a", 0, 0, 0], ["In", "2f", 0.25, 0.5, 0.0629], ["In", "4j", 0.0637, 0.5, 0.6833]], "relaxed_in": "r²SCAN", "starting_structure": "a calculated one from the Alexandria database"}, "ground_state": {"method": "r²SCAN", "program": "our DFT code", "energy_above_hull_meV_per_atom": 32, "magnetic_order": "none"}, "notes_on_the_results": {"notes": ["Within 1.5 eV of the Fermi level the density of states, per eV and atom and averaged over about 0.1 eV, is highest (0.84) at −0.75 eV. Within 1.5 eV of the Fermi level it is lowest (0.14) at +0.65 eV."]}, "run_times": {"this_property": ["Our DFT code, r²SCAN single point with density of states (12 atoms, 160 k-points, 1,080-point k-mesh for the density of states): 30 s on 16 vCPUs (AMD EPYC)."]}}